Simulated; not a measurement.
{"formula": "CsIn2AcI6", "space_group": "R3", "property": "relaxed structure and formation energy", "method": {"name": "r²SCAN+rVV10", "program": "our DFT code", "known_error": "On compounds with a large volume per atom in our tests, it missed measured formation enthalpies by 0.06 eV per atom and volumes by 1.7% on average."}, "notes": ["The values with spin–orbit coupling rest on a further run, with no atom moved. All the others leave it out. In our tests on six compounds, our DFT code and VASP differed by 0.01 eV per atom on average in the coupling's effect on the formation energy.", "The hull is built from a list of measured and predicted phases of these elements, in the same method. Most of those were relaxed by a learned potential and then loosely by DFT, which in a few left the potential's cell as it was.", "A label such as In1 counts that element's sites, in the structure's order.", "The formation energy is relative to bcc Cs, fcc In, fcc Ac and solid I₂.", "Our list of phases has no other structure of this formula, so none was compared.", "Actinium has no stable isotope, so this crystal is radioactive.", "The gap of a halide in r²SCAN+rVV10 is typically 25 to 35% too narrow, by our tests.", "With spin–orbit coupling a gap in r²SCAN+rVV10 is usually too narrow, so it needn't be nearer the real one than the gap without."], "caution": "Some of these results are doubtful; see the notes after them.", "structure": {"cell": {"a": 8.793, "c": 22.488}, "sites": [["Cs", "3a", 0, 0, 0], ["In", "3a", 0, 0, 0.2088], ["In", "3a", 0, 0, 0.729], ["Ac", "3a", 0, 0, 0.5299], ["I", "9b", 0.0367, 0.3373, 0.1203], ["I", "9b", 0.0903, 0.7356, 0.2922]], "relaxed_in": "r²SCAN+rVV10", "before_relaxation": {"source": "a calculated one from the Alexandria database", "space_group": "R3", "cell": {"a": 8.887, "c": 23.816}, "sites": [["Cs", "3a", 0, 0, 0], ["In", "3a", 0, 0, 0.1966], ["In", "3a", 0, 0, 0.7087], ["Ac", "3a", 0, 0, 0.5167], ["I", "9b", 0.0249, 0.3439, 0.1128], ["I", "9b", 0.0805, 0.7197, 0.2733]]}}, "values": {"formation_energy_eV_per_atom": -1.222, "energy_above_hull_meV_per_atom": 98, "cohesive_energy_eV_per_atom": 3.09, "band_gap_eV": 2.68, "gap_is_direct": false, "least_direct_gap_eV": 2.81, "density_g_per_cm3": 4.47, "volume_Å3_per_atom": 50.2, "magnetic_order": "none", "formation_energy_with_spin_orbit_eV_per_atom": -1.205, "band_gap_with_spin_orbit_eV": 2.55, "least_direct_gap_with_spin_orbit_eV": 2.65, "dimensions_of_bonding": 3, "is_polar": true, "nearest_neighbours_Å": {"Ac–I": 3.25, "In–I": 3.38, "Cs–I": 3.75}, "neighbours": {"Cs": "6 I (3 at 3.75 and 3 at 3.91 Å)", "In1": "6 I (3 at 3.38 and 3 at 3.45 Å) [InI₆ octahedron, angles 79 to 102°]", "In2": "6 I (3 at 3.41 and 3 at 3.49 Å) [InI₆ octahedron, angles 78 to 107°]", "Ac": "6 I (3 at 3.25 and 3 at 3.29 Å) [AcI₆ octahedron, angles 82 to 102°]", "I1": "1 Ac at 3.25 Å, 2 In at 3.45 and 3.49 Å and 1 Cs at 3.91 Å", "I2": "1 Ac at 3.29 Å, 2 In at 3.38 and 3.41 Å and 1 Cs at 3.75 Å"}, "lowest_mixture_of_other_formulas": [{"formula": "InI", "space_group": "Cmcm", "share_of_atoms": 0.4, "formation_energy_eV_per_atom": -0.522, "structure_is_from": "the Materials Project"}, {"formula": "Cs2AcI5", "space_group": "Pnma", "share_of_atoms": 0.4, "formation_energy_eV_per_atom": -1.855, "structure_is_from": "Alexandria"}, {"formula": "AcI3", "space_group": "P6_3/m", "share_of_atoms": 0.2, "formation_energy_eV_per_atom": -1.845, "structure_is_by_analogy": true}], "energy_above_that_mixture_meV_per_atom": 98}, "notes_on_the_results": {"notes": ["DFT reaches this structure both by itself and after a learned potential has taken the relaxation's first steps. No distortion of lower symmetry was looked for, except any that an order of spins or orbitals brings, so the crystal may be unstable against one.", "The crystal's relaxation moved far from the starting structure.", "Through its 6 I, In1 shares edges with 3 Ac, and corners with 6 In (In–I–In 121 to 152°). Through its 6 I, In2 shares a face with 1 Ac, and corners with 6 In (In–I–In 121 to 152°) and 3 Ac. Through its 6 I, Ac shares a face with 1 In, edges with 3 In, and corners with 3 In. That count leaves out Cs.", "No moments survive from a start with parallel spins.", "The band gap is indirect, from Γ to a point near k = (0.13, 0.2, 0.53). At their nearest, the two edges' k-points lie 0.28 Å⁻¹ apart. The least direct gap lies at a point near k = (0.06, −0.02, 0.02). Here k is in the reciprocal axes of the conventional cell."]}, "run_times": {"relaxation_and_ground_state": ["The learned potential PET-MAD, first guess at the structure, which DFT may not use (10 atoms): 9 s on 4 vCPUs (AMD EPYC).", "Our DFT code, r²SCAN+rVV10 single point, 3 runs (10 atoms): from 2.0 min (16 k-points) to 2.2 min (25 k-points, spin-polarised) on 4 vCPUs (Intel Xeon), summing to 6.3 min.", "Our DFT code, r²SCAN+rVV10 relaxation, 2 runs (10 atoms): 73 s (98 k-points, 2 steps) and 6.5 min (25 k-points, 18 steps) on 16 vCPUs (Intel Xeon).", "Our DFT code, r²SCAN+rVV10 relaxation (10 atoms, 16 k-points, 6 steps): 7.6 min on 4 vCPUs (Intel Xeon).", "Our DFT code, r²SCAN+rVV10 single point with band energies (10 atoms, 25 k-points, bands at 44 k-points): 29 s on 16 vCPUs (Intel Xeon).", "Our DFT code, r²SCAN+rVV10 single point with band energies, 3 runs (10 atoms, 25 k-points): from 87 s (bands at 18 k-points) to 2.7 min (bands at 15 k-points) on 4 vCPUs (Intel Xeon), summing to 5.9 min.", "Our DFT code, r²SCAN+rVV10+SOC single point with band energies, 2 runs (10 atoms, 16 k-points): 83 s (bands at 12 k-points) and 14 min (with a search for the band edges over many further k-points) on 16 vCPUs (Intel Xeon).", "Together these used 7.5 vCPU-hours."]}}